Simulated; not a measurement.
{"formula": "FeGa2Cl6", "space_group": "C2/c", "property": "Mössbauer parameters", "of": {"nucleus": "57Fe"}, "method": {"name": "r²SCAN+rVV10", "program": "dft", "known_error": ""}, "notes": ["The parameters are for atoms at rest. Velocities are for the γ ray of 14.41 keV. They are calculated without the U, on the structure and in the magnetic order that r²SCAN+U+rVV10 gave. The splitting has the sign of eQVzz, for the excited level's tabulated quadrupole moment Q of +160 mb (Stone, IAEA, INDC(NDS)-0833, 2021).", "The isomer shift is against α-iron, at room temperature, from the density at the nucleus by a straight line that is fitted to the measured shifts of 37 sites. It puts iron(III) oxides about 0.1 mm/s too high, and high-spin iron(II) salts as much too low. A negative field opposes the moment. The field isn't given as a value for a crystal with a gap, or with O, S, F, Cl or Br, since in high-spin iron(III) salts the functional gives only about 55% of the measured one, and in high-spin iron(II) salts the orbital and dipolar parts, which are left out, can cancel most of it.", "The gradients are those of the magnetic state, whose order, uneven filling of the orbitals or slight distortion can give a site a gradient or an asymmetry that the structure's symmetry forbids.", "The remaining notes are on the crystal's structure and ground state.", "In our tests on five chlorides and bromides, the gap in r²SCAN with a U was up to 1.5 eV too narrow.", "r²SCAN+U+rVV10 can choose the wrong magnetic order, or give one to a crystal that really has none."], "caution": "The crystal's structure or ground state is in some doubt; see the notes after the results.", "structure": {"cell": {"a": 13.828, "b": 10.588, "c": 6.243, "beta": 100.64}, "sites": [["Fe", "4e", 0, 0.0587, 0.25], ["Ga", "8f", 0.0876, 0.4197, 0.2599], ["Cl", "8f", 0.1013, 0.0912, 0.5894], ["Cl", "8f", 0.172, 0.4245, 0.6142], ["Cl", "8f", 0.13, 0.2488, 0.1109]], "relaxed_in": "r²SCAN+U+rVV10 (U = 2.5 eV on Fe)", "starting_structure": "a calculated one from the Alexandria database"}, "values": {"sites": {"Fe": {"isomer_shift_mm_per_s": 0.95, "quadrupole_splitting_mm_per_s": 2.12, "Vzz_1e21_V_per_m2": 12.6, "asymmetry": 0.29, "Vzz_axis": "at 12° to its shortest bond (to Cl)", "contact_hyperfine_field_T": null, "spin_moment_in_atomic_sphere_μB": 3.47}}}, "ground_state": {"method": "r²SCAN+U+rVV10", "program": "dft", "energy_above_hull_meV_per_atom": 55, "magnetic_order": "antiferromagnetic"}, "notes_on_the_results": {"notes": ["At Fe the calculation gives a contact hyperfine field of −17.1 T.", "By Löwdin's projections, Fe's d orbitals hold 6.33 electrons, and dxy + dx²−y² − (dxz + dyz)/2 − dz² is +0.81, with z along the axis of Vzz. These counts move charge from anions to cations, so they compare only between sites with like neighbours, and to about 0.03 electron. A positive imbalance makes Vzz more positive, but uneven p orbitals, which aren't counted, often outweigh it.", "The remaining notes are on the crystal's structure and ground state.", "The crystal's relaxation moved far from the starting structure.", "In its magnetic order, a distortion shifts atoms by up to 0.02 Å, which is averaged out in the structure that is given.", "The electrons with a U may settle in several states, and this is the lowest that a search found in this cell."]}, "run_times": {"this_property": ["r²SCAN+rVV10 single point, 3 runs (36 atoms, spin-polarised): from 99 s (12 k-points) to 3.9 min (45 k-points) on 16 vCPUs (Intel Xeon), summing to 8.6 min.", "r²SCAN+rVV10 single point with electric field gradients (36 atoms, 45 k-points, spin-polarised): 4.5 min on 16 vCPUs (Intel Xeon).", "Together these used 3.5 vCPU-hours."]}}